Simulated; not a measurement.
{"material": "amorphous Sb₅₀Te₅₀", "family": "selector and phase-change alloys", "design": {"base": "Sb", "second": "Te", "second_percent": 50, "third": null, "third_percent": 0, "fourth": null, "fourth_percent": 0}, "nominal_atomic_percent": {"Sb": 50.0, "Te": 50.0}, "method": "One cell of this glass, which learned potentials quenched from the melt and DFT then relaxed. One cell's values scatter about the glass's. The melts were cooled under a load, which was chosen to bring six trial glasses near their measured densities. So fast a quench leaves more disorder than a real glass has, and the composition may really crystallise or unmix. The cells were relaxed in r²SCAN+rVV10 at one k-point, without spin, first by VASP and then more tightly by our DFT code, which moved this cell's atoms by up to 0.42 Å. The density, the neighbours, the spectrum and HSE06's levels are our DFT code's, of the cells as it left them. The moduli, the formation energy and any dielectric constant are VASP's, of the cells as VASP had left them. A cell counts as relaxed if no force is over 0.15 eV/Å. A learned potential proposes how the ions follow a strain or a field, and directions in which it slides are pinned. That can leave one cell's modulus a fifth too high. The moduli are Voigt's averages, an upper bound. Neighbours are counted within 0.4 Å of the sum of their covalent radii but not across four-membered rings, and their means are over the atoms. The mean bond length averages each kind of bond's median. The formation energy is from the elements' crystals and molecules, whose runs had their own cutoff and k-meshes, with no correction. The electrons' responses are plain r²SCAN's. The spectrum is our DFT code's, of independent electrons on a 2×2×2 mesh, with the empty bands raised by HSE06's shift. Tauc's line is fitted where α is 100,000 to 400,000 per cm. The index is at 1550 nm, from that spectrum alone. The index leaves out the defects' absorption, below the Tauc gap or under 0.25 eV in r²SCAN. A nearly gapless cell's index can be a fifth from the others'. The gap between a cell's HSE06 levels is left out where its gap at Γ in r²SCAN+rVV10 is under 0.25 eV, as such a cell may have a lower state with spin.", "check_against_measurements": {"summary": "Against measurements on chalcogenide films and glasses, this method's mean error, and its root-mean-square error in a change, were: density 3% low and 4% (32 cases, and 1 with no value); Young's modulus 14% low and 20% (32 cases); index 7% high and 11% (18 cases); dielectric constant κ 4% high and 24% (8 cases, and 2 with no value); Tauc gap 22% low and 29% (27 cases). Over amorphous materials of all sorts, they were 1% high and 2% for 50 bond lengths, and 1% high and 13% for 53 coordination numbers. Between like materials the Tauc gap did no better than predicting no change. There were too few cases to judge dielectric constant κ. No formation energy or thermal conductivity was compared. The check didn't have our DFT code's relaxation, spectra and levels, so the errors with those are untested.", "properties": {"density": {"bar": "met", "least_change_taken_as_resolved": "10%"}, "Young's modulus": {"bar": "missed, with an error in a change of 20%, against a bar of 13% and 44% for predicting no change", "least_change_taken_as_resolved": "22%"}, "refractive index": {"bar": "missed, with an error in a change of 11%, against a bar of 3.5% and 22% for predicting no change", "least_change_taken_as_resolved": "13%"}, "mean bond length": {"bar": "missed, with an error in a change of 2.7% among films, against a bar of 2% and 22% for predicting no change", "least_change_taken_as_resolved": "4%"}, "mean coordination number": {"bar": "missed, with an error in a change of 13% (15% among films), against a bar of 10% and 69% for predicting no change", "least_change_taken_as_resolved": "17%"}}, "failed": {"Tauc gap, between like materials": "an error in a change of 29%, against a bar of 9% and 24% for predicting no change"}}, "atoms_in_the_cell": {"Sb": 50, "Te": 50}, "density_g_per_cm3": 5.97, "youngs_modulus_gpa": null, "mean_coordination": 2.72, "mean_bond_length_angstrom": 2.892, "formation_energy_ev_per_atom": 0.023, "refractive_index": 5.03, "tauc_gap_ev": 0.653, "bulk_modulus_gpa": null, "shear_modulus_gpa": null, "hse06_gap_between_levels_at_gamma_ev": null, "failures": ["It gave no response to a field. As VASP had left it, its gap in r²SCAN is under 0.25 eV, which is too narrow for a finite field."], "structure_from_the_learned_potential": {"cubic_cell_side_angstrom": 14.939, "positions_angstrom": {"Sb": [[9.928, 11.445, 13.533], [3.626, 1.108, 9.458], [2.147, 14.819, 13.53], [9.633, 12.804, 8.898], [4.032, 11.67, 0.033], [7.117, 9.442, 3.249], [11.623, 1.872, 9.887], [10.301, 10.657, 10.756], [1.834, 13.83, 9.572], [5.75, 1.978, 12.528], [5.898, 14.663, 10.642], [9.168, 14.86, 0.391], [11.362, 13.935, 13.597], [9.932, 0.085, 11.315], [11.131, 7.32, 6.447], [0.746, 7.889, 9.157], [5.685, 1.314, 6.785], [14.258, 2.256, 11.12], [10.688, 5.35, 0.756], [4.631, 7.727, 0.474], [8.069, 3.843, 9.914], [12.279, 10.406, 4.177], [10.669, 8.253, 0.826], [8.262, 5.585, 13.857], [11.947, 14.771, 3.6], [1.974, 5.228, 13.651], [1.446, 0.072, 5.262], [4.679, 12.476, 3.917], [0.413, 11.886, 2.015], [13.073, 9.772, 8.174], [5.215, 6.671, 10.867], [13.166, 6.122, 11.462], [12.857, 2.833, 6.312], [13.477, 9.929, 13.255], [8.652, 13.349, 5.4], [8.681, 2.435, 3.516], [1.993, 3.327, 7.768], [9.165, 5.242, 3.233], [4.68, 2.127, 1.858], [8.857, 4.75, 7.282], [2.289, 3.719, 1.196], [6.481, 6.962, 5.038], [6.987, 10.063, 11.819], [0.024, 11.837, 7.437], [11.616, 5.045, 4.775], [2.474, 7.21, 3.93], [0.973, 4.649, 3.992], [13.079, 2.671, 13.737], [3.903, 10.237, 7.058], [13.683, 8.398, 5.723]], "Te": [[14.741, 14.542, 11.859], [5.048, 5.476, 13.485], [5.307, 4.217, 9.456], [9.891, 12.755, 2.948], [7.012, 3.703, 1.132], [13.305, 13.678, 1.226], [10.546, 10.682, 7.118], [4.33, 9.566, 13.012], [6.434, 14.851, 4.306], [9.856, 8.548, 3.626], [6.506, 12.227, 1.705], [11.083, 4.153, 11.971], [11.362, 7.996, 12.609], [0.505, 1.628, 0.58], [14.214, 1.886, 3.984], [2.763, 14.274, 2.604], [2.767, 2.303, 11.958], [0.174, 1.108, 7.944], [11.586, 5.735, 8.719], [6.486, 10.949, 9.287], [3.655, 13.453, 7.143], [7.873, 1.071, 8.691], [14.914, 5.117, 6.696], [12.15, 14.162, 8.56], [13.995, 5.31, 14.192], [7.718, 7.336, 7.648], [7.38, 12.607, 13.125], [8.72, 1.851, 13.196], [3.124, 2.474, 5.188], [5.173, 0.275, 14.721], [1.524, 10.37, 5.509], [3.407, 10.037, 2.303], [1.955, 5.6, 10.282], [4.577, 5.743, 2.743], [2.648, 9.93, 9.536], [6.591, 3.783, 5.623], [3.963, 7.171, 6.435], [0.531, 8.326, 12.009], [10.22, 1.333, 5.781], [10.893, 1.806, 1.646], [8.115, 6.779, 11.016], [13.912, 12.831, 4.985], [13.471, 5.727, 2.809], [1.778, 7.536, 0.415], [3.651, 12.967, 11.716], [7.121, 10.861, 5.678], [13.824, 9.445, 1.963], [1.071, 11.792, 14.191], [7.887, 8.185, 0.019], [12.921, 11.667, 11.067]]}}, "structure_relaxed_by_dft": {"cubic_cell_side_angstrom": 15.137, "positions_angstrom": {"Sb": [[10.04, 11.607, 13.721], [3.766, 1.343, 9.536], [2.081, 15.089, 13.525], [9.861, 12.956, 9.113], [4.065, 11.818, 15.132], [7.299, 9.518, 3.312], [11.754, 1.87, 9.979], [10.464, 10.77, 10.955], [1.985, 14.201, 9.554], [5.837, 2.038, 12.699], [5.969, 14.972, 10.745], [9.399, 14.988, 0.304], [11.604, 14.017, 13.708], [10.161, 0.034, 11.474], [11.265, 7.376, 6.484], [0.814, 8.164, 9.251], [5.879, 1.374, 6.915], [14.334, 2.325, 11.27], [10.881, 5.211, 0.904], [4.608, 7.808, 0.367], [8.14, 4.086, 10.139], [12.372, 10.66, 4.255], [10.731, 8.126, 0.858], [8.471, 5.256, 14.389], [12.061, 14.854, 3.709], [2.012, 5.199, 13.858], [1.373, 0.357, 5.226], [4.631, 12.651, 3.927], [0.432, 12.091, 2.1], [13.286, 9.89, 8.195], [5.352, 6.858, 11.024], [13.3, 6.116, 11.608], [12.945, 2.91, 6.342], [13.723, 9.947, 13.412], [8.626, 13.448, 5.523], [8.862, 2.402, 3.638], [1.92, 3.494, 7.84], [9.373, 5.192, 3.319], [4.59, 1.953, 1.789], [8.982, 4.971, 7.486], [2.255, 3.62, 1.165], [6.629, 6.992, 5.022], [7.045, 10.164, 12.181], [0.112, 11.932, 7.526], [11.859, 5.159, 4.76], [2.571, 7.144, 3.817], [0.934, 4.696, 4.04], [13.186, 2.684, 13.879], [3.99, 10.721, 7.577], [13.786, 8.552, 5.711]], "Te": [[14.93, 14.781, 11.79], [5.07, 5.643, 13.638], [5.397, 4.424, 9.552], [9.957, 12.865, 3.125], [7.14, 3.543, 1.179], [13.361, 13.755, 1.342], [10.807, 10.904, 7.24], [4.365, 9.716, 13.114], [6.45, 15.003, 4.419], [10.016, 8.671, 3.699], [6.463, 12.583, 1.811], [11.181, 4.236, 12.066], [11.624, 8.02, 12.915], [0.383, 1.592, 0.404], [14.294, 1.908, 3.989], [2.77, 14.659, 2.633], [2.853, 2.407, 12.042], [0.176, 1.241, 7.963], [11.759, 5.809, 8.794], [6.762, 10.954, 9.587], [3.839, 13.595, 7.299], [7.961, 1.154, 8.801], [15.106, 5.317, 6.673], [12.363, 14.319, 8.86], [14.201, 5.297, 14.31], [7.66, 7.463, 7.675], [7.483, 12.734, 13.41], [8.863, 1.755, 13.366], [3.167, 2.62, 5.308], [5.191, 0.244, 14.778], [1.682, 10.237, 5.928], [3.307, 10.289, 2.237], [2.121, 5.88, 10.185], [4.609, 5.703, 2.54], [2.405, 10.409, 9.89], [6.792, 3.776, 5.702], [4.105, 7.245, 6.215], [0.547, 8.318, 12.114], [10.417, 1.386, 5.921], [11.066, 1.676, 1.729], [8.211, 6.822, 11.173], [14.138, 12.949, 5.112], [13.769, 5.95, 2.852], [1.761, 7.553, 0.329], [3.664, 13.223, 11.726], [7.058, 11.021, 5.668], [13.939, 9.713, 2.037], [1.11, 12.128, 14.442], [7.974, 7.921, 0.192], [13.095, 11.725, 11.281]]}}, "structure_as_vasp_had_left_it": {"cubic_cell_side_angstrom": 15.124, "positions_angstrom": {"Sb": [[9.989, 11.589, 13.731], [3.773, 1.328, 9.532], [2.125, 15.081, 13.532], [9.83, 12.93, 9.112], [4.115, 11.764, 15.07], [7.234, 9.49, 3.295], [11.758, 1.908, 9.968], [10.488, 10.748, 10.963], [2.013, 14.145, 9.584], [5.866, 2.01, 12.712], [6.0, 14.938, 10.736], [9.398, 14.959, 0.311], [11.615, 13.964, 13.714], [10.186, 0.041, 11.455], [11.252, 7.453, 6.468], [0.725, 8.09, 9.274], [5.863, 1.368, 6.917], [14.362, 2.347, 11.249], [10.861, 5.206, 0.935], [4.581, 7.805, 0.352], [8.14, 4.079, 10.146], [12.403, 10.682, 4.182], [10.709, 8.135, 0.872], [8.432, 5.23, 14.405], [12.026, 14.88, 3.705], [1.972, 5.198, 13.811], [1.438, 0.3, 5.218], [4.707, 12.637, 3.94], [0.448, 12.052, 2.07], [13.259, 9.892, 8.187], [5.314, 6.824, 11.023], [13.254, 6.132, 11.6], [13.032, 2.912, 6.407], [13.71, 9.962, 13.441], [8.643, 13.524, 5.575], [8.833, 2.38, 3.622], [1.963, 3.463, 7.843], [9.334, 5.185, 3.344], [4.533, 1.928, 1.836], [9.019, 4.983, 7.503], [2.216, 3.627, 1.146], [6.596, 6.971, 5.041], [7.067, 10.155, 12.079], [0.096, 11.968, 7.541], [11.819, 5.153, 4.82], [2.518, 7.175, 3.898], [0.929, 4.644, 3.998], [13.174, 2.683, 13.852], [3.929, 10.64, 7.406], [13.795, 8.599, 5.683]], "Te": [[14.942, 14.782, 11.798], [5.021, 5.587, 13.627], [5.397, 4.389, 9.524], [9.921, 12.916, 3.154], [7.072, 3.579, 1.269], [13.335, 13.691, 1.326], [10.768, 10.902, 7.217], [4.39, 9.651, 13.023], [6.441, 15.024, 4.4], [9.962, 8.694, 3.718], [6.504, 12.543, 1.778], [11.152, 4.24, 12.044], [11.592, 8.043, 12.93], [0.362, 1.588, 0.393], [14.302, 1.904, 4.019], [2.758, 14.638, 2.614], [2.884, 2.409, 12.05], [0.196, 1.222, 7.961], [11.746, 5.862, 8.801], [6.731, 10.923, 9.482], [3.873, 13.571, 7.297], [7.997, 1.153, 8.787], [15.052, 5.222, 6.664], [12.355, 14.299, 8.906], [14.152, 5.308, 14.318], [7.676, 7.469, 7.677], [7.445, 12.745, 13.316], [8.892, 1.773, 13.371], [3.197, 2.619, 5.286], [5.224, 0.223, 14.814], [1.645, 10.55, 5.657], [3.356, 10.235, 2.225], [2.128, 5.858, 10.181], [4.581, 5.779, 2.586], [2.339, 10.371, 9.734], [6.829, 3.758, 5.701], [4.071, 7.203, 6.293], [0.556, 8.339, 12.147], [10.418, 1.234, 5.881], [11.044, 1.705, 1.689], [8.187, 6.812, 11.217], [14.053, 13.008, 5.129], [13.724, 5.921, 2.884], [1.727, 7.547, 0.321], [3.706, 13.195, 11.744], [7.017, 11.049, 5.63], [14.051, 9.61, 2.056], [1.155, 12.104, 14.423], [7.947, 7.907, 0.205], [13.107, 11.747, 11.282]]}}, "notes_on_the_results": {"why_null": "Values of hse06_gap_between_levels_at_gamma_ev that aren't known to be sound are left out. Values of youngs_modulus_gpa, bulk_modulus_gpa and shear_modulus_gpa that aren't known to be sound are left out."}, "run_times": ["melt and quench on a learned NEP in LAMMPS, and an anneal on PET-MAD-S 1.6, 6 runs (100 atoms): 1,160 to 1,489 s each on 4 vCPUs (AMD EPYC).", "r²SCAN+rVV10 relaxation in our DFT code, 5 runs (100 atoms): 143 to 884 s each on 8 vCPUs (AMD EPYC, Intel Xeon).", "r²SCAN optical spectrum and HSE06 levels in our DFT code, 5 runs (100 atoms): 145 to 417 s each on 16 vCPUs (AMD EPYC, Intel Xeon)."]}